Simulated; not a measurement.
{"formula": "La3Ir7Cu2", "space_group": "R-3m", "property": "relaxed structure and formation energy", "method": {"name": "r²SCAN", "program": "dft", "known_error": "On alloys and other crystals with few anions or none in our tests, it missed measured formation enthalpies by 0.05 eV per atom and volumes by 1.5% on average. Its competing phases and elements may have used any of our builds. Put on one zero, their energies agreed within 0.13 meV per atom in nine of ten, but about one magnetic run in fifty ended in another state."}, "notes": ["A learned potential took the relaxation's first steps, and DFT finished it. No distortion of lower symmetry was looked for, except any that an order of spins or orbitals brings, so the crystal may be unstable against one.", "The values with spin–orbit coupling rest on a further run, with no atom moved. All the others leave it out.", "The hull is built from a list of measured and predicted phases of these elements, in the same method. Most of those were relaxed by a learned potential and then loosely by DFT, which in a few left the potential's cell as it was.", "In our tests the cohesive energies of 22 transition metals missed by 0.4 eV per atom on average, and a compound carries its elements' errors in proportion.", "The states at the Fermi level are averaged over about 0.1 eV.", "A label such as La1 counts that element's sites, in the structure's order.", "The formation energy is relative to double hcp La, fcc Ir and fcc Cu.", "Our list of phases has no other structure of this formula, so none was compared."], "structure": {"cell": {"a": 5.393, "c": 25.58}, "sites": [["La", "3a", 0, 0, 0], ["La", "6c", 0, 0, 0.14], ["Ir", "3b", 0, 0, 0.5], ["Ir", "18h", 0.1648, 0.8352, 0.2529], ["Cu", "6c", 0, 0, 0.3341]], "relaxed_in": "r²SCAN", "before_relaxation": {"source": "a calculated one from the Alexandria database", "space_group": "R-3m", "cell": {"a": 5.425, "c": 25.78}, "sites": [["La", "3a", 0, 0, 0], ["La", "6c", 0, 0, 0.1402], ["Ir", "3b", 0, 0, 0.5], ["Ir", "18h", 0.1647, 0.8353, 0.2525], ["Cu", "6c", 0, 0, 0.3341]]}}, "values": {"formation_energy_eV_per_atom": -0.59, "energy_above_hull_meV_per_atom": 0, "cohesive_energy_eV_per_atom": 6.38, "band_gap_eV": 0.0, "states_at_fermi_level_per_eV_per_atom": 0.6, "unenhanced_sommerfeld_coefficient_mJ_per_K2_per_mol_of_atoms": 1.41, "density_g_per_cm3": 14.61, "volume_Å3_per_atom": 17.9, "magnetic_order": "none", "formation_energy_with_spin_orbit_eV_per_atom": -0.592, "band_gap_with_spin_orbit_eV": 0.0, "states_at_fermi_level_with_spin_orbit_per_eV_per_atom": 0.65, "dimensions_of_bonding": 3, "is_polar": false, "nearest_neighbours_Å": {"Ir–Cu": 2.57, "Ir–Ir": 2.67, "La–Ir": 3.1, "La–Cu": 3.11}, "neighbours": {"La1": "6 Cu at 3.11 Å, 12 Ir at 3.39 Å and 2 La at 3.58 Å", "La2": "12 Ir (6 at 3.10, 3 at 3.19 and 3 at 3.27 Å) and 4 La (3 at 3.40 and 1 at 3.58 Å)", "Ir1": "6 Ir at 2.71 Å and 6 La at 3.19 Å [icosahedron]", "Ir2": "2 Cu at 2.57 and 2.58 Å, 5 Ir (2 at 2.67, 1 at 2.71 and 2 at 2.73 Å) and 5 La (2 at 3.10, 1 at 3.27 and 2 at 3.39 Å) [icosahedron]", "Cu": "6 Ir (3 at 2.57 and 3 at 2.58 Å), 3 La at 3.11 Å and 3 Cu at 3.11 Å"}, "lowest_mixture_of_other_formulas": [{"formula": "LaIr2", "space_group": "Fd-3m", "share_of_atoms": 0.75, "formation_energy_eV_per_atom": -0.781, "structure_is_from": "the Materials Project"}, {"formula": "Cu", "share_of_atoms": 0.167}, {"formula": "Ir", "share_of_atoms": 0.083}], "energy_above_that_mixture_meV_per_atom": -5}, "notes_on_the_results": {"notes": ["The relaxed crystal is itself among the listed phases, one from Alexandria.", "No lower state came from starting with parallel or opposed spins."]}, "run_times": {"relaxation_and_ground_state": ["The learned potential PET-MAD, first guess at the structure, which DFT may not use (12 atoms): 15 s on 4 vCPUs (AMD EPYC).", "r²SCAN single point, 8 runs (12 atoms): from 11 s (49 k-points, spin-polarised) to 34 s (196 k-points, spin-polarised, light settings) on 4 vCPUs (AMD EPYC), summing to 3.2 min.", "r²SCAN single point, 4 runs (spin-polarised, light settings): from 16 s (12 atoms, 196 k-points) to 32 s (24 atoms, 100 k-points) on 16 vCPUs (AMD EPYC), summing to 1.7 min.", "r²SCAN relaxation (12 atoms, 196 k-points, 4 steps): 11 s on 16 vCPUs (AMD EPYC).", "r²SCAN single point with band energies (12 atoms, 242 k-points, bands at 150 k-points): 15 s on 16 vCPUs (AMD EPYC).", "r²SCAN single point with density of states (12 atoms, 108 k-points, 864-point k-mesh for the density of states): 15 s on 16 vCPUs (AMD EPYC).", "r²SCAN+SOC single point with density of states (12 atoms, 108 k-points, 864-point k-mesh for the density of states): 30 s on 16 vCPUs (AMD EPYC).", "Together these used 60 vCPU-minutes."]}}